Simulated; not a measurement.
{"formula": "TlAgCaF6", "space_group": "P4_2nm", "property": "relaxed structure and formation energy", "method": {"name": "r²SCAN", "program": "our DFT code", "known_error": "On oxides and halides in our tests, it missed measured formation enthalpies by 0.07 eV per atom and volumes by 1% on average. Its competing phases and elements may have used any of our builds. Put on one zero, their energies agreed within 0.13 meV per atom in nine of ten, but about one magnetic run in fifty ended in another state."}, "notes": ["A learned potential took the relaxation's first steps, and DFT finished it. No distortion of lower symmetry was looked for, except any that an order of spins or orbitals brings, so the crystal may be unstable against one.", "The values with spin–orbit coupling rest on a further run, with no atom moved. All the others leave it out. In our tests on six compounds, our DFT code and VASP differed by 0.01 eV per atom on average in the coupling's effect on the formation energy.", "The hull is built from a list of measured and predicted phases of these elements, in the same method. Most of those were relaxed by a learned potential and then loosely by DFT, which in a few left the potential's cell as it was.", "In our tests the cohesive energies of 22 transition metals missed by 0.4 eV per atom on average, and a compound carries its elements' errors in proportion.", "Without spin–orbit coupling, which lowers free atoms of Tl, Pb, Bi and Po, the cohesive energy is too high.", "A label such as F1 counts that element's sites, in the structure's order.", "The formation energy is relative to hcp Tl, fcc Ag, fcc Ca and F₂ molecules.", "Our list of phases has no other structure of this formula, so none was compared.", "r²SCAN puts Cu's and Ag's filled d levels too high, so such a compound's gap is typically 1 to 2 eV too narrow, and can close."], "values": {"formation_energy_eV_per_atom": -2.53, "energy_above_hull_meV_per_atom": 49, "cohesive_energy_eV_per_atom": 3.9, "band_gap_eV": 1.24, "gap_is_direct": false, "least_direct_gap_eV": 1.4, "density_g_per_cm3": 5.23, "volume_Å3_per_atom": 16.44, "magnetic_order": "none", "formation_energy_with_spin_orbit_eV_per_atom": -2.514, "band_gap_with_spin_orbit_eV": 1.19, "least_direct_gap_with_spin_orbit_eV": 1.34, "dimensions_of_bonding": 3, "is_polar": true, "nearest_neighbours_Å": {"Tl–F": 2.17, "Ca–F": 2.24, "Ag–F": 2.37}, "neighbours": {"Tl": "6 F (2 at 2.17, 2 at 2.18 and 2 at 2.19 Å) [TlF₆ octahedron, angles 75 to 100°]", "Ag": "6 F (2 at 2.37, 2 at 2.47 and 2 at 2.48 Å) [AgF₆ octahedron, angles 73 to 105°]", "Ca": "6 F (2 at 2.24, 2 at 2.26 and 2 at 2.29 Å) [CaF₆ octahedron, angles 72 to 101°]", "F1": "1 Tl at 2.19 Å, 1 Ca at 2.29 Å and 1 Ag at 2.37 Å", "F2": "1 Tl at 2.18 Å, 1 Ca at 2.24 Å and 1 Ag at 2.48 Å", "F3": "1 Tl at 2.17 Å, 1 Ca at 2.26 Å and 1 Ag at 2.47 Å"}, "shortest_distances_of_other_pairs_Å": {"Ag–Ca": 3.58, "Tl–Ca": 3.59, "Tl–Ag": 3.59}, "lowest_mixture_of_other_formulas": [{"formula": "TlAg2F5", "space_group": "Pnma", "share_of_atoms": 0.444, "formation_energy_eV_per_atom": -1.617, "structure_is_from": "Alexandria"}, {"formula": "CaF2", "space_group": "Fm-3m", "share_of_atoms": 0.333, "formation_energy_eV_per_atom": -4.245, "structure_is_from": "the Materials Project"}, {"formula": "TlF3", "space_group": "Pnma", "share_of_atoms": 0.222, "formation_energy_eV_per_atom": -2.006, "structure_is_from": "the Materials Project"}], "energy_above_that_mixture_meV_per_atom": 49}, "structure": {"cell": {"a": 5.243, "c": 10.767}, "sites": [["Tl", "2a", 0, 0, 0], ["Ag", "2a", 0, 0, 0.3338], ["Ca", "2a", 0, 0, 0.6662], ["F", "4c", 0.181, 0.181, 0.839], ["F", "4c", 0.1987, 0.1987, 0.1491], ["F", "4c", 0.2081, 0.2081, 0.5129]], "relaxed_in": "r²SCAN", "before_relaxation": {"source": "a calculated one from the Alexandria database", "space_group": "P4_2nm", "cell": {"a": 5.323, "c": 10.921}, "sites": [["Tl", "2a", 0, 0, 0], ["Ag", "2a", 0, 0, 0.3337], ["Ca", "2a", 0, 0, 0.6658], ["F", "4c", 0.181, 0.181, 0.8384], ["F", "4c", 0.1997, 0.1997, 0.1487], ["F", "4c", 0.2082, 0.2082, 0.5134]]}}, "notes_on_the_results": {"notes": ["Through its 6 F, Tl shares edges with 1 Ag and 1 Ca, and corners with 4 Ag and 4 Ca. Through its 6 F, Ag shares edges with 1 Tl and 1 Ca, and corners with 4 Tl and 4 Ca. Through its 6 F, Ca shares edges with 1 Tl and 1 Ag, and corners with 4 Tl and 4 Ag.", "No moments survive from a start with parallel spins.", "The band gap is indirect, from R to Γ. The least direct gap lies at Γ."]}, "run_times": {"relaxation_and_ground_state": ["The learned potential PET-MAD, first guess at the structure, which DFT may not use (18 atoms): 9 s on 4 vCPUs (AMD EPYC).", "Our DFT code, r²SCAN single point, 3 runs (18 atoms): from 14 s (18 k-points) to 36 s (128 k-points) on 4 vCPUs (Intel Xeon), summing to 79 s.", "Our DFT code, r²SCAN relaxation (18 atoms, 36 k-points, 6 steps): 31 s on 4 vCPUs (Intel Xeon).", "Our DFT code, r²SCAN single point with band energies (18 atoms, 36 k-points, bands at 43 k-points): 14 s on 16 vCPUs (Intel Xeon).", "Our DFT code, r²SCAN single point with band energies, 3 runs (18 atoms, 36 k-points): from 19 s (bands at 7 k-points) to 24 s (bands at 10 k-points) on 4 vCPUs (Intel Xeon), summing to 65 s.", "Our DFT code, r²SCAN+SOC single point with band energies (18 atoms, 18 k-points, bands at 12 k-points): 15 s on 16 vCPUs (Intel Xeon).", "Together these used 20 vCPU-minutes."]}}